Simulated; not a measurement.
{"series": "The Ir–La system: Hall coefficients", "what_changes": "the structure, and the share of La where the formulas differ", "about": "These values are gathered from the members' own records, and the series may have further members that aren't given here. A pair of members is compared in the methods that have both. The methods disagree on it if two put it in opposite orders, each by more than any stated margin, and it's otherwise too close to tell if one is within that margin. Signs are counted likewise. A percentage is null where the mean size is within the margin. Agreement between methods doesn't show that they're right.", "quantities": [{"quantity": "the mean weak-field Hall coefficient at 295 K, for equal mean free paths, in 1e-10 m³/C", "methods_and_checks": ["Plane-wave PAW DFT, on perfect crystals at zero pressure, some of which may really be disordered, or stable only at another pressure or temperature. The main method is r²SCAN. Every method takes the main one's 0 K lattice. The transport is semiclassical, and the scattering isn't calculated: all states are assumed to have equal paths. The mean is a third of the Hall tensor's trace, and is negative for electrons. Our Hall coefficients missed their lab check, which was fixed beforehand for equal paths. In 15 nonmagnetic compounds at room temperature, two of them silicides and none an aluminide, the main method's differed from the measured ones by a median 59%, with one sign wrong, and 5 of 14 elements' signs were wrong too. For equal times the compounds' differed by 57%, with no sign wrong. With the phonons' own scattering they differed by 39%, with no sign wrong, in the 14 that gave a value. Most of the measurements are of films or were read off figures, and three doubtful ones were left out. Other studies of three of our worst misses, which we looked for only afterwards, differ from those used by up to tenfold and lie nearer to ours, so these figures may overstate our errors up to twofold."], "members": [{"member": "LaIr5 (P6/mmm)", "note": "In HSE06 the program warned of a possible lower state, with a gap or unpaired spins, though true metals can get that warning too. None was searched for.", "r²SCAN": 1.46, "PBEsol": 1.47, "LAK": 1.52, "HSE06": 0.929, "r²SCAN with spin–orbit coupling": 2.0}, {"member": "La2Ir7 (R-3m)", "note": "In HSE06 the program warned of a possible lower state, with a gap or unpaired spins, though true metals can get that warning too. None was searched for.", "r²SCAN": 2.06, "PBEsol": 1.92, "LAK": 2.13, "HSE06": 2.05, "r²SCAN with spin–orbit coupling": -0.166}, {"member": "LaIr3 (R-3m)", "note": "In HSE06 the program warned of a possible lower state, with a gap or unpaired spins, though true metals can get that warning too. None was searched for. In r²SCAN, PBEsol, LAK and r²SCAN with spin–orbit coupling the Hall tensor's terms change sharply with energy, which our row of energies may not resolve, so at 295 K it may be 10% off or more.", "r²SCAN": 1.6, "PBEsol": 1.61, "LAK": 1.86, "HSE06": 2.09, "r²SCAN with spin–orbit coupling": 0.957}, {"member": "LaIr2 (Fd-3m)", "note": "In HSE06 the program warned of a possible lower state, with a gap or unpaired spins, though true metals can get that warning too. None was searched for. In r²SCAN its bands' parts of the mean Hall coefficient for equal paths nearly cancel, so unequal scattering could change even its sign.", "r²SCAN": -3.09, "PBEsol": -2.82, "LAK": -6.07, "HSE06": -3.79, "r²SCAN with spin–orbit coupling": -3.12}, {"member": "La3Ir2 (R-3)", "note": "In r²SCAN the search found a spin-polarised state 0.8 meV an atom lower, with next to no net moment on any atom. It wasn't taken, so the values are those of the state without spin. r²SCAN tends to overstate metals' magnetism, so the real crystal may have no such state. In HSE06 the program warned of a possible lower state, with a gap or unpaired spins, though true metals can get that warning too. None was searched for.", "r²SCAN": -4.93, "PBEsol": -5.95, "LAK": -4.4, "HSE06": -6.3, "r²SCAN with spin–orbit coupling": -2.32}, {"member": "La7Ir3 (P6_3mc)", "note": "In HSE06 the program warned of a possible lower state, with a gap or unpaired spins, though true metals can get that warning too. None was searched for. In LAK and r²SCAN with spin–orbit coupling the Hall tensor's terms change sharply with energy, which our row of energies may not resolve, so at 295 K it may be 10% off or more.", "r²SCAN": 3.58, "PBEsol": 4.24, "LAK": 3.83, "HSE06": 8.9, "r²SCAN with spin–orbit coupling": 1.22}], "agreement": {"margin": 0.05, "all methods": {"on_each_member's_sign": {"agree": 5, "disagree": 1}, "on_each_pair's_order": {"agree": 10, "disagree": 5}}, "PBEsol against r²SCAN": {"on_each_member's_sign": {"agree": 6, "disagree": 0}, "on_each_pair's_order": {"agree": 15, "disagree": 0}, "mean_difference": -0.035, "mean_absolute_difference_as_percent_of_the_mean_size": 12.6, "mean_absolute_difference_in_changes_between_members_as_percent_of_their_mean_size": 16.6}, "LAK against r²SCAN": {"on_each_member's_sign": {"agree": 6, "disagree": 0}, "on_each_pair's_order": {"agree": 14, "disagree": 1}, "mean_difference": -0.302, "mean_absolute_difference_as_percent_of_the_mean_size": 24.8, "mean_absolute_difference_in_changes_between_members_as_percent_of_their_mean_size": 31.5}, "HSE06 against r²SCAN": {"on_each_member's_sign": {"agree": 6, "disagree": 0}, "on_each_pair's_order": {"agree": 14, "disagree": 0, "too_close_to_tell": 1}, "mean_difference": 0.533, "mean_absolute_difference_as_percent_of_the_mean_size": 50.4, "mean_absolute_difference_in_changes_between_members_as_percent_of_their_mean_size": 64.6}, "r²SCAN with spin–orbit coupling against r²SCAN": {"on_each_member's_sign": {"agree": 5, "disagree": 1}, "on_each_pair's_order": {"agree": 10, "disagree": 5}, "mean_difference": -0.352, "mean_absolute_difference_as_percent_of_the_mean_size": 50.3, "mean_absolute_difference_in_changes_between_members_as_percent_of_their_mean_size": 58.1}}}, {"quantity": "the mean weak-field Hall coefficient at 295 K, for equal relaxation times, in 1e-10 m³/C", "methods_and_checks": ["Plane-wave PAW DFT, on perfect crystals at zero pressure, some of which may really be disordered, or stable only at another pressure or temperature. The main method is r²SCAN. Every method takes the main one's 0 K lattice. The transport is semiclassical, and the scattering isn't calculated: all states are assumed to have equal times. The mean is a third of the Hall tensor's trace, and is negative for electrons. Our Hall coefficients missed their lab check, which was fixed beforehand for equal paths. In 15 nonmagnetic compounds at room temperature, two of them silicides and none an aluminide, the main method's differed from the measured ones by a median 59%, with one sign wrong, and 5 of 14 elements' signs were wrong too. For equal times the compounds' differed by 57%, with no sign wrong. With the phonons' own scattering they differed by 39%, with no sign wrong, in the 14 that gave a value. Most of the measurements are of films or were read off figures, and three doubtful ones were left out. Other studies of three of our worst misses, which we looked for only afterwards, differ from those used by up to tenfold and lie nearer to ours, so these figures may overstate our errors up to twofold."], "members": [{"member": "LaIr5 (P6/mmm)", "note": "In HSE06 the program warned of a possible lower state, with a gap or unpaired spins, though true metals can get that warning too. None was searched for.", "r²SCAN": 2.4, "PBEsol": 2.75, "LAK": 2.48, "HSE06": 1.93, "r²SCAN with spin–orbit coupling": 4.89}, {"member": "La2Ir7 (R-3m)", "note": "In HSE06 the program warned of a possible lower state, with a gap or unpaired spins, though true metals can get that warning too. None was searched for.", "r²SCAN": 3.44, "PBEsol": 3.71, "LAK": 3.88, "HSE06": 2.88, "r²SCAN with spin–orbit coupling": 3.64}, {"member": "LaIr3 (R-3m)", "note": "In HSE06 the program warned of a possible lower state, with a gap or unpaired spins, though true metals can get that warning too. None was searched for. In r²SCAN, PBEsol, LAK and r²SCAN with spin–orbit coupling the Hall tensor's terms change sharply with energy, which our row of energies may not resolve, so at 295 K it may be 10% off or more.", "r²SCAN": 2.78, "PBEsol": 2.73, "LAK": 3.35, "HSE06": 3.3, "r²SCAN with spin–orbit coupling": 4.3}, {"member": "LaIr2 (Fd-3m)", "note": "In HSE06 the program warned of a possible lower state, with a gap or unpaired spins, though true metals can get that warning too. None was searched for. In r²SCAN its bands' parts of the mean Hall coefficient for equal paths nearly cancel, so unequal scattering could change even its sign.", "r²SCAN": -6.58, "PBEsol": -6.0, "LAK": -11.2, "HSE06": -8.64, "r²SCAN with spin–orbit coupling": -11.7}, {"member": "La3Ir2 (R-3)", "note": "In r²SCAN the search found a spin-polarised state 0.8 meV an atom lower, with next to no net moment on any atom. It wasn't taken, so the values are those of the state without spin. r²SCAN tends to overstate metals' magnetism, so the real crystal may have no such state. In HSE06 the program warned of a possible lower state, with a gap or unpaired spins, though true metals can get that warning too. None was searched for.", "r²SCAN": -4.11, "PBEsol": -4.07, "LAK": -3.36, "HSE06": -4.51, "r²SCAN with spin–orbit coupling": -2.06}, {"member": "La7Ir3 (P6_3mc)", "note": "In HSE06 the program warned of a possible lower state, with a gap or unpaired spins, though true metals can get that warning too. None was searched for. In LAK and r²SCAN with spin–orbit coupling the Hall tensor's terms change sharply with energy, which our row of energies may not resolve, so at 295 K it may be 10% off or more.", "r²SCAN": 6.18, "PBEsol": 7.3, "LAK": 6.08, "HSE06": 13.5, "r²SCAN with spin–orbit coupling": 2.74}], "agreement": {"margin": 0.05, "all methods": {"on_each_member's_sign": {"agree": 6, "disagree": 0}, "on_each_pair's_order": {"agree": 9, "disagree": 6}}, "PBEsol against r²SCAN": {"on_each_member's_sign": {"agree": 6, "disagree": 0}, "on_each_pair's_order": {"agree": 14, "disagree": 0, "too_close_to_tell": 1}, "mean_difference": 0.385, "mean_absolute_difference_as_percent_of_the_mean_size": 9.5, "mean_absolute_difference_in_changes_between_members_as_percent_of_their_mean_size": 8.7}, "LAK against r²SCAN": {"on_each_member's_sign": {"agree": 6, "disagree": 0}, "on_each_pair's_order": {"agree": 15, "disagree": 0}, "mean_difference": -0.48, "mean_absolute_difference_as_percent_of_the_mean_size": 25.7, "mean_absolute_difference_in_changes_between_members_as_percent_of_their_mean_size": 33.7}, "HSE06 against r²SCAN": {"on_each_member's_sign": {"agree": 6, "disagree": 0}, "on_each_pair's_order": {"agree": 14, "disagree": 1}, "mean_difference": 0.725, "mean_absolute_difference_as_percent_of_the_mean_size": 44.4, "mean_absolute_difference_in_changes_between_members_as_percent_of_their_mean_size": 57.8}, "r²SCAN with spin–orbit coupling against r²SCAN": {"on_each_member's_sign": {"agree": 6, "disagree": 0}, "on_each_pair's_order": {"agree": 9, "disagree": 6}, "mean_difference": -0.383, "mean_absolute_difference_as_percent_of_the_mean_size": 58.1, "mean_absolute_difference_in_changes_between_members_as_percent_of_their_mean_size": 64.3}}}, {"quantity": "the transverse magnetoresistance at 295 K, in 10 T and for a path of 10 nm, in %", "methods_and_checks": ["Plane-wave PAW DFT, on perfect crystals at zero pressure, some of which may really be disordered, or stable only at another pressure or temperature. The main method is r²SCAN. Every method takes the main one's 0 K lattice. The transport is semiclassical, and the scattering isn't calculated: all states are assumed to have equal paths. It's a mean over three axes at right angles, and has no lab check."], "members": [{"member": "LaIr5 (P6/mmm)", "note": "In HSE06 the program warned of a possible lower state, with a gap or unpaired spins, though true metals can get that warning too. None was searched for.", "r²SCAN": 3.2, "PBEsol": 3.3, "LAK": 3.1, "HSE06": 3.0, "r²SCAN with spin–orbit coupling": 2.1}, {"member": "La2Ir7 (R-3m)", "note": "In HSE06 the program warned of a possible lower state, with a gap or unpaired spins, though true metals can get that warning too. None was searched for.", "r²SCAN": 5.2, "PBEsol": 5.3, "LAK": 5.2, "HSE06": 4.1, "r²SCAN with spin–orbit coupling": 3.3}, {"member": "LaIr3 (R-3m)", "note": "In HSE06 the program warned of a possible lower state, with a gap or unpaired spins, though true metals can get that warning too. None was searched for.", "r²SCAN": 3.9, "PBEsol": 4.0, "LAK": 3.6, "HSE06": 3.7, "r²SCAN with spin–orbit coupling": 2.3}, {"member": "LaIr2 (Fd-3m)", "note": "In HSE06 the program warned of a possible lower state, with a gap or unpaired spins, though true metals can get that warning too. None was searched for.", "r²SCAN": 2.8, "PBEsol": 3.0, "LAK": 2.8, "HSE06": 2.7, "r²SCAN with spin–orbit coupling": 2.2}, {"member": "La3Ir2 (R-3)", "note": "In r²SCAN the search found a spin-polarised state 0.8 meV an atom lower, with next to no net moment on any atom. It wasn't taken, so the values are those of the state without spin. r²SCAN tends to overstate metals' magnetism, so the real crystal may have no such state. In HSE06 the program warned of a possible lower state, with a gap or unpaired spins, though true metals can get that warning too. None was searched for.", "r²SCAN": 5.9, "PBEsol": 5.9, "LAK": 6.0, "HSE06": 5.4, "r²SCAN with spin–orbit coupling": 4.7}, {"member": "La7Ir3 (P6_3mc)", "note": "In HSE06 the program warned of a possible lower state, with a gap or unpaired spins, though true metals can get that warning too. None was searched for.", "r²SCAN": 7.0, "PBEsol": 7.0, "LAK": 6.9, "HSE06": 6.9, "r²SCAN with spin–orbit coupling": 7.2}], "agreement": {"margin": 0.01, "all methods": {"on_each_member's_sign": {"agree": 6, "disagree": 0}, "on_each_pair's_order": {"agree": 14, "disagree": 1}}, "PBEsol against r²SCAN": {"on_each_member's_sign": {"agree": 6, "disagree": 0}, "on_each_pair's_order": {"agree": 15, "disagree": 0}, "mean_difference": 0.0833, "mean_absolute_difference_as_percent_of_the_mean_size": 1.8, "mean_absolute_difference_in_changes_between_members_as_percent_of_their_mean_size": 4.3}, "LAK against r²SCAN": {"on_each_member's_sign": {"agree": 6, "disagree": 0}, "on_each_pair's_order": {"agree": 15, "disagree": 0}, "mean_difference": -0.0667, "mean_absolute_difference_as_percent_of_the_mean_size": 2.1, "mean_absolute_difference_in_changes_between_members_as_percent_of_their_mean_size": 7.9}, "HSE06 against r²SCAN": {"on_each_member's_sign": {"agree": 6, "disagree": 0}, "on_each_pair's_order": {"agree": 15, "disagree": 0}, "mean_difference": -0.367, "mean_absolute_difference_as_percent_of_the_mean_size": 7.9, "mean_absolute_difference_in_changes_between_members_as_percent_of_their_mean_size": 20.4}, "r²SCAN with spin–orbit coupling against r²SCAN": {"on_each_member's_sign": {"agree": 6, "disagree": 0}, "on_each_pair's_order": {"agree": 14, "disagree": 1}, "mean_difference": -1.03, "mean_absolute_difference_as_percent_of_the_mean_size": 23.6, "mean_absolute_difference_in_changes_between_members_as_percent_of_their_mean_size": 44.7}}}]}